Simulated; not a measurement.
{"formula": "SrCoIn5", "space_group": "P4/mmm", "property": "relaxed structure and formation energy", "method": {"name": "r²SCAN", "program": "dft", "known_error": "On magnetic metals in our tests, it missed measured formation enthalpies by 0.08 eV per atom and volumes by 2% on average. Its competing phases and elements may have used any of our builds. Put on one zero, their energies agreed within 0.13 meV per atom in nine of ten, but about one magnetic run in fifty ended in another state."}, "notes": ["A learned potential took the relaxation's first steps, and DFT finished it. No distortion of lower symmetry was looked for, except any that an order of spins or orbitals brings, so the crystal may be unstable against one.", "The hull is built from a list of measured and predicted phases of these elements, in the same method. Most of those were relaxed by a learned potential and then loosely by DFT, which in a few left the potential's cell as it was.", "In our tests the cohesive energies of 22 transition metals missed by 0.4 eV per atom on average, and a compound carries its elements' errors in proportion.", "The states at the Fermi level are averaged over about 0.1 eV.", "A label such as In1 counts that element's sites, in the structure's order.", "Our list of phases has no other structure of this formula, so none was compared.", "r²SCAN puts the magnetic metals Cr, Fe and Co too low in energy beside many of their compounds, so one that has been made can seem unstable, most of all where that element is among its competing phases. In our tests, the formation energies of CoSb, Co₂P, Zr₂Co, HfCo₂, FeGe, FeSi and Cr₃Si lay about 0.1 to 0.2 eV per atom above measured ones, but those of Pt's alloys with Cr or Fe (CrPt₃, FePt, FePt₃ and Fe₃Pt) lay about as far below."], "caution": "Some of these results are doubtful; see the notes after them.", "values": {"formation_energy_eV_per_atom": -0.205, "energy_above_hull_meV_per_atom": 89, "cohesive_energy_eV_per_atom": 2.85, "band_gap_eV": 0.0, "states_at_fermi_level_per_eV_per_atom": 0.36, "unenhanced_sommerfeld_coefficient_mJ_per_K2_per_mol_of_atoms": 0.85, "density_g_per_cm3": 7.16, "volume_Å3_per_atom": 23.88, "magnetic_order": "antiferromagnetic", "kind_of_order_is_decided_in_this_method": true, "net_moment_μB_per_formula_unit": 0.0, "dimensions_of_bonding": 3, "is_polar": false, "nearest_neighbours_Å": {"Co–In": 2.74, "Sr–In": 3.3}, "neighbours": {"Sr": "12 In (4 at 3.30 and 8 at 3.34 Å)", "Co": "8 In at 2.74 Å [cube]", "In1": "4 Sr at 3.30 Å and 8 In at 3.34 Å [cuboctahedron]", "In2": "2 Co at 2.74 Å, 7 In (1 at 2.89, 4 at 3.30 and 2 at 3.34 Å) and 2 Sr at 3.34 Å"}, "shortest_distances_of_other_pairs_Å": {"Sr–Co": 3.84}, "lowest_mixture_of_other_formulas": [{"formula": "SrIn6", "space_group": "P4/nbm", "share_of_atoms": 0.5, "formation_energy_eV_per_atom": -0.297, "structure_is_from": "Alexandria"}, {"formula": "SrIn4", "space_group": "I4/mmm", "share_of_atoms": 0.357, "formation_energy_eV_per_atom": -0.407, "structure_is_from": "the Materials Project"}, {"formula": "Co", "share_of_atoms": 0.143}], "energy_above_that_mixture_meV_per_atom": 89}, "structure": {"cell": {"a": 4.667, "c": 7.676}, "sites": [["Sr", "1a", 0, 0, 0], ["Co", "1b", 0, 0, 0.5], ["In", "1c", 0.5, 0.5, 0], ["In", "4i", 0, 0.5, 0.3118]], "relaxed_in": "r²SCAN", "before_relaxation": {"source": "a calculated one from the Alexandria database", "space_group": "P4/mmm", "cell": {"a": 4.666, "c": 7.798}, "sites": [["Sr", "1a", 0, 0, 0], ["Co", "1b", 0, 0, 0.5], ["In", "1c", 0.5, 0.5, 0], ["In", "4i", 0, 0.5, 0.3137]]}}, "notes_on_the_results": {"notes": ["The formation energy is relative to fcc Sr (ferromagnetic in r²SCAN, unlike the real metal; the moments lower that metal by about 8 meV per Sr atom), ferromagnetic fcc Co (lower in r²SCAN than its usual form) and tetragonal In.", "Only some starts reach its moments, and DFT often gives such a metal moments that the real one lacks, so this one's may not be real."]}, "run_times": {"relaxation_and_ground_state": ["The learned potential PET-OMat, first guess at the structure, which DFT may not use (7 atoms): 13 s on 4 vCPUs (AMD EPYC).", "r²SCAN single point, 11 runs: from 6 s (7 atoms, 256 k-points, light settings) to 27 s (7 atoms, 512 k-points, spin-polarised) on 4 vCPUs (AMD EPYC), summing to 2.6 min.", "r²SCAN single point, 2 runs (14 atoms, spin-polarised): 9 s (128 k-points, light settings) and 14 s (256 k-points) on 16 vCPUs (AMD EPYC).", "r²SCAN relaxation (7 atoms, 216 k-points, 5 steps): 11 s on 4 vCPUs (AMD EPYC).", "r²SCAN relaxation, 4 runs: from 9 s (7 atoms, 512 k-points, 4 steps) to 19 s (7 atoms, 512 k-points, spin-polarised, 5 steps) on 16 vCPUs (AMD EPYC), summing to 59 s.", "r²SCAN single point with band energies (14 atoms, 256 k-points, bands at 88 k-points, spin-polarised): 36 s on 16 vCPUs (AMD EPYC).", "Together these used 44 vCPU-minutes."]}}